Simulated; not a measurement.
{"formula": "AgNp2I8", "space_group": "C2/m", "property": "magnetic ground state among collinear orders", "method": {"name": "r²SCAN+rVV10", "program": "dft", "known_error": "On compounds of Ce, Yb and the actinides in our tests, it told rightly whether a magnet has a net moment or is an antiferromagnet in 29 of 41, and gave moments to 30 of 43 that have no magnetic order."}, "notes": ["The moments are spins alone, and a site's is that within a sphere whose radius is about 0.4 of its atom's shortest bond.", "A label such as I1 counts that element's sites, in the structure's order.", "The values with spin–orbit coupling rest on a further run, with no atom moved and the spins started along c. All the others leave it out. A small change in an actinide's spin doesn't show that the coupling matters little.", "The polarisation is averaged over about 0.1 eV.", "A partly filled 5f shell has several states in r²SCAN, and a calculation can end in one that is up to 0.1 eV per atom above the lowest, with another gap and another ranking of the magnetic orders.", "The moments on neptunium are the spins alone, without the orbital moment, which opposes the spin and is usually as large or larger. The real moments on neptunium, and their order, may be quite different, or they may vanish.", "Without a U, r²SCAN+rVV10 can turn an insulating oxide or halide with moments into a metal.", "r²SCAN+rVV10 can give a metal moments that are too large, or that the real one lacks, and can choose the wrong order."], "caution": "Some of these results are doubtful; see the notes after them.", "values": {"magnetic_order": "ferromagnetic", "kind_of_order_is_decided_in_this_method": false, "net_moment_μB_per_formula_unit": 7.0, "magnetisation_T": 0.2, "site_moments_μB": {"Ag": -0.15, "Np": 3.8, "I1": -0.09, "I2": -0.04, "I3": -0.04, "I4": -0.2}, "spin_polarisation_at_fermi_level_percent": 95, "whole_band_gap_of_the_insulating_spin_eV": 2.4, "with_spin_orbit": {"sizes_of_spin_moments_μB": {"Np": 3.64, "I": {"from": 0.03, "to": 0.18}}, "net_spin_moment_μB_per_formula_unit": 6.83}, "without_it_on_the_same_k_points": {"sizes_of_spin_moments_μB": {"Np": 3.8, "I": {"from": 0.04, "to": 0.2}}, "net_spin_moment_μB_per_formula_unit": 7.0}, "list_of_orders": [{"order": "parallel spins", "energy_meV_per_magnetic_atom": 0}, {"order": "spins opposed in none of the Np–Np pairs at 4.26 Å, none at 5.48 Å, all at 7.23 Å and all at 8.26 Å", "energy_meV_per_magnetic_atom": 0.7}, {"order": "spins opposed in none of the Np–Np pairs at 4.26 Å, all at 5.48 Å, all at 7.23 Å and none at 8.26 Å", "energy_meV_per_magnetic_atom": 2.9}, {"order": "spins opposed in none of the Np–Np pairs at 4.26 Å, all at 5.48 Å, none at 7.23 Å and all at 8.26 Å", "energy_meV_per_magnetic_atom": 4.0}, {"order": "spins opposed in all of the Np–Np pairs at 4.26 Å, half at 5.48 Å, half at 7.23 Å and none at 8.26 Å", "energy_meV_per_magnetic_atom": 27}]}, "structure": {"cell": {"a": 23.254, "b": 4.256, "c": 8.321, "beta": 85.96}, "sites": [["Ag", "2a", 0, 0, 0], ["Np", "4i", 0.3402, 0, 0.3126], ["I", "4i", 0.1037, 0, 0.4719], ["I", "4i", 0.1387, 0, 0.9741], ["I", "4i", 0.2652, 0, 0.6832], ["I", "4i", 0.4863, 0, 0.2288]], "relaxed_in": "r²SCAN+rVV10", "starting_structure": "a calculated one from the Alexandria database"}, "ground_state": {"method": "r²SCAN+rVV10", "program": "dft", "energy_above_hull_meV_per_atom": 0}, "notes_on_the_results": {"notes": ["By their coarse meshes of k-points, the list's energies can be several meV off.", "The crystal's relaxation moved far from the starting structure.", "The magnetic order is undecided, since the lowest states are too close to rank with confidence. The values are for one of them.", "This is the lowest state found from 19 collinear starts. The list's distances and energies, per Np, are from rougher runs with fewer k-points, on the structure relaxed from parallel spins. The list leaves out further states, from +13.1 up.", "The ground state's Fermi level lies about 0.3 eV below a gap of about 1.2 eV, with 1 hole between them for every 11 atoms. It is a half-metal, with its gap in the minority spin. r²SCAN puts the filled 5f levels of neptunium too high and the empty ones too low, which can close a gap, and then makes its magnetic order and spin polarisation unreliable.", "Spin–orbit coupling takes the ground state's density of states at the Fermi level from 0.33 to 0.47 per eV per atom."]}}